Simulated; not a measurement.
{"formula": "YbAl2Si2O8", "space_group": "P-3c1", "property": "optical response and colour of a metal", "method": {"name": "r²SCAN", "program": "dft", "known_error": "In our tests on 21 metals, its reflectance near 633 nm missed the measured one by 4 percentage points in the median, but by 19 to 28 in copper, TiN and AuAl₂, and in an earlier test by 38 in VN."}, "notes": ["The spectrum is that of independent particles, without local fields or spin–orbit coupling. The free electrons' damping isn't calculated, but taken as 0.1 eV. The transitions between bands are smeared by 0.1 eV, and their lifetimes, which would smooth peaks and dips, are left out.", "A reflectance is a flat surface's at normal incidence, and the colour is that of its mirror reflection in daylight. They and ε are means over polarisations. The film is free-standing and has that mean ε, and the sunlight is AM1.5G. The sphere is far smaller than the wavelength, and a value for a range is a mean over photon energy.", "Correlation, which makes the electrons of a narrow f band heavier, is left out, so the real plasma energies are probably lower. r²SCAN misplaces the f levels of Yb, so the transitions from or to them are unreliable.", "The remaining notes are on the crystal's structure and ground state.", "r²SCAN binds trivalent Yb too weakly, by about 0.6 eV for each Yb atom beyond its usual error, and divalent YbCl₂ by 0.4, in our tests against measurement."], "caution": "Some of these results are doubtful; see the notes after them.", "structure": {"cell": {"a": 5.131, "c": 14.809}, "sites": [["Yb", "2b", 0, 0, 0], ["Al", "4d", "1/3", "2/3", 0.1416], ["Si", "4d", "1/3", "2/3", 0.3634], ["O", "4d", "1/3", "2/3", 0.2565], ["O", "12g", 0.0133, 0.3945, 0.4027]], "relaxed_in": "r²SCAN", "starting_structure": "a guess, made by putting other elements into another crystal's structure, and relaxing or resizing it with learned potentials"}, "values": {"unscreened_plasma_energy_of_free_electrons_eV": null, "polarisation_of_plasmon_and_onset": "none, as they are those of the mean ε", "lowest_plasmon_eV": null, "interband_onset_eV": 2.99, "reflectance_percent": {"450 nm": 9, "550 nm": 7, "633 nm": 7, "650 nm": 7}, "permittivity_at_633_nm": {"ε1": 2.9, "ε2": 0.05}, "interband_ε2": {"0.5 eV": 0.05, "0.75 eV": 0.03, "1 eV": 0.02, "1.25 eV": 0.02, "1.5 eV": 0.02, "2 eV": 0.05, "3 eV": 1.0, "5 eV": 0.06}, "colour_CIELAB": {"L*": 33, "a*": 0, "b*": -5, "C*": 5}, "sunlight_absorbed_by_an_opaque_piece_percent": 94, "daylight_through_a_10_nm_film_percent": 97, "width_of_hyperbolic_range_eV": 0.0, "absorption_of_a_small_sphere_in_water_um2_per_um3": {"400 to 700 nm": 2.2, "700 to 1350 nm": 0.15}, "mean_interband_ε2_from_800_to_2500_nm": 0.03}, "ground_state": {"method": "r²SCAN", "program": "dft", "energy_above_hull_meV_per_atom": 5, "magnetic_order": "none"}, "notes_on_the_results": {"notes": ["In this method it is a semimetal, whose few free carriers depend on how the Fermi level is smeared. Their plasma energy comes out about 0.6 eV, which is too rough to count as a value, and the plasmon gets none either.", "Up to 8 eV, the mean ε₂ of the transitions between bands has a local peak of 1.0 at 3.1 eV. It first reaches 1 at 2.99 eV.", "Between 0.5 and 5 eV, a small sphere of it in water absorbs with its most prominent peak at 3.18 eV, where its cross-section for each volume is 8.2 μm² per μm³ and ε is 2.6 + 0.95i. The sphere's plasmon needs ε₁ near −3.5 and a small ε₂.", "The remaining notes are on the crystal's structure and ground state.", "r²SCAN puts ytterbium's filled 4f states too high, which often closes a gap. In that functional the crystal's electrons nearly fill whole bands, so the real one may well be a semiconductor.", "Spin–orbit coupling takes the ground state's density of states at the Fermi level from 0.14 to 0.00 per eV per atom."]}, "run_times": {"this_property": ["r²SCAN single point with independent-particle optics (26 atoms, 225 k-points, 203 bands, k·p interpolation between the k-points): 71 s on 16 vCPUs (Intel Xeon)."]}}